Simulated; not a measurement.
{"formula": "CuAu6Zn5", "space_group": "Cmmm", "property": "relaxed structure and formation energy", "method": {"name": "r²SCAN", "program": "dft", "known_error": "On alloys and other crystals with few anions or none in our tests, it missed measured formation enthalpies by 0.05 eV per atom and volumes by 1.5% on average. Its competing phases and elements may have used any of our builds. Put on one zero, their energies agreed within 0.13 meV per atom in nine of ten, but about one magnetic run in fifty ended in another state."}, "notes": ["A learned potential took the relaxation's first steps, and DFT finished it. No distortion of lower symmetry was looked for, except any that an order of spins or orbitals brings, so the crystal may be unstable against one.", "The values with spin–orbit coupling rest on a further run, with no atom moved. All the others leave it out.", "The hull is built from a list of measured and predicted phases of these elements, in the same method. Most of those were relaxed by a learned potential and then loosely by DFT, which in a few left the potential's cell as it was.", "In our tests the cohesive energies of 22 transition metals missed by 0.4 eV per atom on average, and a compound carries its elements' errors in proportion.", "The states at the Fermi level are averaged over about 0.1 eV.", "A label such as Au1 counts that element's sites, in the structure's order.", "The formation energy is relative to fcc Cu, fcc Au and hcp Zn.", "Our list of phases has no other structure of this formula, so none was compared."], "structure": {"cell": {"a": 4.428, "b": 13.31, "c": 6.274}, "sites": [["Cu", "2a", 0, 0, 0], ["Au", "4l", 0, 0.5, 0.2517], ["Au", "8n", 0, 0.1661, 0.2473], ["Zn", "2d", 0, 0, 0.5], ["Zn", "4i", 0, 0.3365, 0], ["Zn", "4j", 0, 0.3316, 0.5]], "relaxed_in": "r²SCAN", "before_relaxation": {"source": "a calculated one from the Alexandria database", "space_group": "Cmmm", "cell": {"a": 4.584, "b": 13.788, "c": 6.112}, "sites": [["Cu", "2a", 0, 0, 0], ["Au", "4l", 0, 0.5, 0.2503], ["Au", "8n", 0, 0.1663, 0.248], ["Zn", "2d", 0, 0, 0.5], ["Zn", "4i", 0, 0.3361, 0], ["Zn", "4j", 0, 0.3325, 0.5]]}}, "values": {"formation_energy_eV_per_atom": -0.201, "energy_above_hull_meV_per_atom": 5, "cohesive_energy_eV_per_atom": 2.85, "band_gap_eV": 0.0, "states_at_fermi_level_per_eV_per_atom": 0.23, "unenhanced_sommerfeld_coefficient_mJ_per_K2_per_mol_of_atoms": 0.55, "density_g_per_cm3": 14.12, "volume_Å3_per_atom": 15.41, "magnetic_order": "none", "formation_energy_with_spin_orbit_eV_per_atom": -0.208, "band_gap_with_spin_orbit_eV": 0.0, "states_at_fermi_level_with_spin_orbit_per_eV_per_atom": 0.24, "dimensions_of_bonding": 3, "is_polar": false, "nearest_neighbours_Å": {"Au–Zn": 2.69, "Cu–Au": 2.7}, "neighbours": {"Cu": "8 Au (4 at 2.70 and 4 at 2.72 Å) and 6 Zn (4 at 3.10 and 2 at 3.14 Å)", "Au1": "6 Zn (2 at 2.69, 2 at 2.71 and 2 at 2.73 Å), 2 Cu at 2.72 Å and 6 Au (1 at 3.12, 4 at 3.13 and 1 at 3.16 Å)", "Au2": "1 Cu at 2.70 Å, 7 Zn at 2.70 to 2.75 Å and 6 Au at 3.10 to 3.17 Å", "Zn1": "8 Au (4 at 2.71 and 4 at 2.72 Å), 2 Cu at 3.14 Å and 4 Zn at 3.15 Å", "Zn2": "8 Au (2 at 2.69, 4 at 2.70 and 2 at 2.75 Å), 2 Cu at 3.10 Å and 4 Zn (2 at 3.14 and 2 at 3.19 Å)", "Zn3": "8 Au (2 at 2.71, 4 at 2.72 and 2 at 2.73 Å) and 6 Zn (2 at 3.10, 2 at 3.14 and 2 at 3.15 Å)"}, "lowest_mixture_of_other_formulas": [{"formula": "AuZn", "space_group": "P2_13", "share_of_atoms": 0.667, "formation_energy_eV_per_atom": -0.232, "structure_is_by_analogy": true}, {"formula": "CuAu2Zn", "space_group": "Fm-3m", "share_of_atoms": 0.333, "formation_energy_eV_per_atom": -0.153, "structure_is_from": "the Materials Project"}], "energy_above_that_mixture_meV_per_atom": 5}, "notes_on_the_results": {"notes": ["The AuZn in the mixture lies 10 meV per atom below a measured form, which is in space group Pm-3m (COD 1510322).", "The relaxed crystal is itself among the listed phases, one from Alexandria.", "No lower state came from starting with parallel spins."]}, "run_times": {"relaxation_and_ground_state": ["The learned potential PET-MAD, first guess at the structure, which DFT may not use (12 atoms): 13 s on 4 vCPUs (AMD EPYC).", "r²SCAN single point, 5 runs (12 atoms): from 11 s (200 k-points, light settings) to 27 s (480 k-points) on 4 vCPUs (AMD EPYC), summing to 93 s.", "r²SCAN relaxation, 2 runs (12 atoms): 14 s (192 k-points, 5 steps) and 25 s (480 k-points, 6 steps) on 16 vCPUs (AMD EPYC).", "r²SCAN single point with band energies (12 atoms, 270 k-points, bands at 214 k-points): 19 s on 16 vCPUs (AMD EPYC).", "r²SCAN single point with density of states (12 atoms, 135 k-points, 1,080-point k-mesh for the density of states): 14 s on 16 vCPUs (AMD EPYC).", "r²SCAN+SOC single point with density of states (12 atoms, 135 k-points, 1,080-point k-mesh for the density of states): 51 s on 16 vCPUs (AMD EPYC).", "Together these used 40 vCPU-minutes."]}}